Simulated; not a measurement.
{"formula": "Ca4Nb2O9", "space_group": "P2_1/c", "property": "surface energy and band edges", "of": {"face": "(1 0 -1)", "termination": "O, with CaO2 at 0.38 Å beneath it as cut"}, "method": {"name": "r²SCAN on a slab, with HSE06 for the band edges that are marked so", "program": "dft", "known_error": "In our tests on ten faces, ionisation energies were on average 0.4 eV off in HSE06 and 0.8 in r²SCAN, and up to 1.1 and 1.7 too low (MgO), and seven faces' affinities 0.3 and 0.4 eV off on average, and up to 0.9 and 1.2; the surface energy is untested."}, "notes": ["The band edges are the crystal's own, and leave out the face's states in the gap.", "The cut breaks 15.4 Ca–O (2.30 to 2.78 Å) and 10.2 Nb–O (1.92 to 2.18 Å) bonds per nm², for the two new faces together.", "The slab is bare and stoichiometric. A learned potential (PET-OMat) chose its cut and starting positions, from which r²SCAN relaxed it, with its middle held. A reconstruction may have been missed.", "The remaining notes are on the crystal's structure and ground state.", "In a wide-gap oxide of Ti, V, Nb, Ta, Mo or W, the gap in r²SCAN is typically 0 to 15% below the measured edge of absorption, by our tests."], "caution": "Some of these results are doubtful; see the notes after them.", "values": {"surface_energy_J_per_m2": 1.43, "ionisation_energy_eV": 7.05, "electron_affinity_eV": 3.15, "ionisation_energy_hse06_eV": 7.81, "electron_affinity_hse06_eV": 2.86, "gap_at_face_eV": 2.59, "filled_surface_states_above_valence_top_eV": 1.31, "tensile_surface_stress_averaged_over_directions_N_per_m": -0.3, "outer_atoms_move_out_from_slab_middle_A": {"O": 0.41}}, "structure": {"cell": {"a": 9.82, "b": 5.522, "c": 17.049, "beta": 123.98}, "sites": [["Ca", "2a", 0, 0, 0], ["Ca", "2d", 0.5, 0, 0.5], ["Ca", "4e", 0.0449, 0.0204, 0.3917], ["Ca", "4e", 0.2865, 0.5022, 0.7705], ["Ca", "4e", 0.3776, 0.0165, 0.0738], ["Nb", "4e", 0.1768, 0.5103, 0.3371], ["Nb", "4e", 0.3301, 0.5082, 0.1621], ["O", "4e", 0.0474, 0.7005, 0.7502], ["O", "4e", 0.1244, 0.616, 0.4246], ["O", "4e", 0.1714, 0.1699, 0.5515], ["O", "4e", 0.1995, 0.7019, 0.6291], ["O", "4e", 0.2232, 0.0926, 0.7342], ["O", "4e", 0.2636, 0.2096, 0.4026], ["O", "4e", 0.3798, 0.6778, 0.3989], ["O", "4e", 0.4435, 0.6183, 0.1066], ["O", "4e", 0.479, 0.2133, 0.2175]], "relaxed_in": "r²SCAN", "starting_structure": "a calculated one from the Materials Project", "slab": {"atoms": 180, "thickness_A": 29.5, "surface_cell": {"a": 5.52, "b": 14.14, "gamma": 90.0}}}, "ground_state": {"method": "r²SCAN", "program": "dft", "energy_above_hull_meV_per_atom": 0, "magnetic_order": "none"}, "notes_on_the_results": {"notes": ["Relaxing moves O atoms by up to 1.8 Å, so the values are of a face that has rearranged, and may no longer end as it was cut."]}, "run_times": {"this_property": ["The learned potential PET-OMat, first guess at the structure, which DFT may not use (60 atoms): 8 s on 4 vCPUs (Intel Xeon).", "The learned potential PET-OMat, screening and relaxations of candidate slabs, 4 runs: from 2.9 min (at most 128 atoms, 1 face) to 21 min (at most 200 atoms, 5 faces) on 16 vCPUs (AMD EPYC), summing to 48 min.", "r²SCAN relaxation in a fixed cell (120 atoms, 3 k-points, cell with vacuum, 9 steps): 6 s on one H100 GPU.", "r²SCAN relaxation in a fixed cell, 7 runs (cell with vacuum): from 37 s (60 atoms, 6 k-points, 8 steps) to 3.9 min (180 atoms, 6 k-points, 7 steps) on 16 vCPUs (AMD EPYC), summing to 14 min.", "r²SCAN single point, 15 runs: from 21 s (60 atoms, 24 k-points) to 3.8 min (180 atoms, 8 k-points, cell with vacuum) on 16 vCPUs (AMD EPYC), summing to 18 min.", "r²SCAN single point (60 atoms, 20 k-points): 88 s on 4 vCPUs (Intel Xeon Platinum 8375C).", "r²SCAN single point with band energies, 6 runs: from 11 s (60 atoms, 8 k-points, bands at 1 k-point) to 8.4 min (180 atoms, 8 k-points, bands at 18 k-points, cell with vacuum) on 16 vCPUs (AMD EPYC), summing to 24 min.", "HSE06 single point with band energies (60 atoms, 8 k-points, bands at 4 k-points): 65 s on 32 vCPUs (Intel Xeon).", "HSE06 single point, 2 runs (120 atoms, 3 k-points, cell with vacuum): 71 min to 1.8 h each on 32 vCPUs.", "HSE06 single point, 2 runs (60 atoms, 6 k-points, cell with vacuum): 19 to 31 min each on 16 vCPUs (AMD EPYC).", "Together these used 136 vCPU-hours and 6 s of an H100.", "These runs were for 4 cuts of its faces together."]}}